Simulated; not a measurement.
{"formula": "EuAlF6", "space_group": "Fm-3m", "property": "band gap", "method": {"name": "HSE06, without phonons or spin–orbit coupling", "program": "dft", "known_error": "We have no test on trivalent europium, whose empty 4f level may set the gap, and in our tests on three chalcogenides of divalent europium, whose gaps start from 4f levels, HSE06 was 1 to 1.5 eV narrower than the measured gap."}, "notes": ["The least direct gap is taken within one spin.", "HSE06 with spin–orbit coupling isn't set up here for magnets.", "Spin–orbit coupling, which is left out, splits a partly filled f shell, and may change this gap markedly.", "The remaining notes are on the crystal's structure and ground state.", "r²SCAN puts Eu's filled 4f levels too high, which narrows the gap of a compound of divalent Eu or closes it, and its volume can be 5% too small. It also binds trivalent Eu too weakly, by about 0.6 eV for each Eu atom beyond its usual error, in our test against measurement.", "r²SCAN can choose the wrong magnetic order, or give one to a crystal that really has none."], "caution": "The crystal's structure or ground state is in some doubt; see the notes after the results.", "structure": {"cell": {"a": 8.069}, "sites": [["Eu", "4a", 0, 0, 0], ["Al", "4b", 0.5, 0.5, 0.5], ["F", "24e", 0.2762, 0, 0]], "relaxed_in": "r²SCAN", "starting_structure": "a guess, made by putting other elements into a known structure and scaling its cell"}, "values": {"band_gap_eV": 5.19, "gap_type": "indirect", "least_direct_gap_eV": 5.27, "least_direct_gap_at": "L", "band_gap_with_spin_orbit_eV": null}, "ground_state": {"method": "r²SCAN", "program": "dft", "energy_above_hull_meV_per_atom": 62, "band_gap_eV": 0.89, "magnetic_order": "ferromagnetic", "kind_of_order_is_decided_in_this_method": false}, "notes_on_the_results": {"notes": ["Both edges belong to the majority spin.", "The remaining notes are on the crystal's structure and ground state.", "Its Eu has a moment of about 6 μB, which marks it as trivalent, or nearly so. The real trivalent ion has no moment in its ground state, since its orbital moment, which is left out here, cancels its spin. r²SCAN also puts its one empty majority-spin 4f level at or just above the Fermi level, which closes any real gap or makes it far too narrow.", "The magnetic order is undecided, since the lowest states are too close to rank with confidence.", "A distortion to a lower symmetry strains the crystal by up to 1.3% and shifts atoms by up to 0.01 Å, which is averaged out in the structure that is given."]}, "run_times": {"this_property": ["HSE06 single point (8 atoms, 4×4×4 k-mesh, spin-polarised): 11 s on 16 vCPUs (Intel Xeon)."]}}